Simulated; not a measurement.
{"formula": "In3S4", "space_group": "Fd-3m", "property": "Bader charges", "method": {"name": "r²SCAN, with Bader's analysis of the density", "program": "our DFT code", "known_error": "In our tests on over 100 crystals, our DFT code's and VASP's mean charges of an element differed by 0.01 e in the median, and by about 0.3 e at most, in perchlorates, where our DFT code's match a calculation with all the electrons."}, "notes": ["Sites are numbered by element in the order of the structure's list, and are given only where an element's atoms differ by 0.05 e or more.", "A Bader charge is not an oxidation state: in a salt it's usually smaller, and in an alloy it also counts how the atoms share the space.", "Our own script averages the atoms' charges, and gives any maximum of the density on a bond between two like atoms of a non-metal or metalloid to those atoms.", "Electrons between the atoms, as in an electride, count as an atom's unless the density has a maximum there.", "The remaining notes are on the crystal's structure and ground state.", "A real form can lie above another if it is made at high pressure or temperature. DFT can also misrank two forms, as r²SCAN puts rutile above anatase, and hcp Co above bcc."], "caution": "The crystal's structure or ground state is in some doubt; see the notes after the results.", "values": {"mean_charges_e": {"In": 1.3, "S": -0.98}, "charges_of_unlike_sites_e": {"In1": 1.18, "In2": 1.36}, "mean_basin_volumes_Å3": {"In": 18.2, "S": 28.5}}, "structure": {"origin_choice": 2, "cell": {"a": 11.048}, "sites": [["In", "8a", 0.125, 0.125, 0.125], ["In", "16d", 0.5, 0.5, 0.5], ["S", "32e", 0.2584, 0.2584, 0.2584]], "relaxed_in": "r²SCAN", "starting_structure": "a calculated one from the Materials Project"}, "ground_state": {"method": "r²SCAN", "program": "our DFT code", "energy_above_hull_meV_per_atom": 74, "magnetic_order": "none"}, "notes_on_the_results": {"notes": ["The remaining notes are on the crystal's structure and ground state.", "Another structure of this formula, one from Alexandria in space group R-3m, lies 17 meV per atom below the crystal."]}, "run_times": {"this_property": ["Our DFT code, r²SCAN single point with Bader charges (14 atoms, 7×7×7 k-mesh): 16 s on 4 vCPUs (AMD EPYC)."]}}